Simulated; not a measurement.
{"formula": "Y3GaC", "space_group": "Pm-3m", "property": "surface energy and work function", "of": {"face": "(1 0 0)", "terminations": ["YGa, with Y2C at 2.43 Å beneath it as cut", "Y2C, with YGa at 2.43 Å beneath it as cut"]}, "method": {"name": "r²SCAN on a slab", "program": "dft", "known_error": "In our r²SCAN tests, work functions were 0.2 eV too low on average and up to 0.7 (37 faces of 16 crystals), and five elements' mean surface energies within 21% of measurement; compounds' are untested."}, "notes": ["The surface stress is rough: in our test on one face of a metal, it went from 0.8 to 1.9 N/m with the mesh and the thickness.", "The cut breaks 17.0 Y–Ga (3.43 Å), 17.0 Y–Y (3.43 Å) and 4.2 Y–C (2.43 Å) bonds per nm², for the two new faces together.", "The slab's two sides differ, so its energy and stress are their means, and any pair of numbers is in the order of the terminations.", "The slab is bare and stoichiometric. A learned potential (PET-OMat) chose its cut and starting positions, from which r²SCAN relaxed it, with its middle held. A reconstruction may have been missed, and no other thickness was tried.", "The remaining notes are on the crystal's structure and ground state.", "A real form can lie above another if it is made at high pressure or temperature. DFT can also misrank two forms, as r²SCAN puts rutile above anatase, and hcp Co above bcc."], "caution": "The crystal's structure or ground state is in some doubt; see the notes after the results.", "values": {"mean_surface_energy_J_per_m2": 1.19, "work_function_eV": [2.85, 3.29], "mean_tensile_surface_stress_averaged_over_directions_N_per_m": 0.8, "outer_atoms_move_out_from_slab_middle_A": [{"Y": -0.09, "Ga": -0.52}, {"Y": 0.01, "C": -0.08}]}, "structure": {"cell": {"a": 4.855}, "sites": [["Y", "3c", 0, 0.5, 0.5], ["Ga", "1a", 0, 0, 0], ["C", "1b", 0.5, 0.5, 0.5]], "relaxed_in": "r²SCAN", "starting_structure": "a calculated one from the Materials Project", "slab": {"atoms": 15, "thickness_A": 14.6, "surface_cell": {"a": 4.85, "b": 4.85, "gamma": 90.0}}}, "ground_state": {"method": "r²SCAN", "program": "dft", "energy_above_hull_meV_per_atom": 8, "magnetic_order": "none"}, "notes_on_the_results": {"notes": ["The remaining notes are on the crystal's structure and ground state.", "The crystal lies 8 meV per atom above another structure of this formula, one built by analogy with a form of Y₃CdC, in space group Imma.", "The ground state's bands, in r²SCAN, touch or overlap only slightly, and that functional can close a real gap."]}, "run_times": {"this_property": ["The learned potential PET-OMat, first guess at the structure, which DFT may not use (5 atoms): 8 s on 4 vCPUs (AMD EPYC).", "The learned potential PET-OMat, screening and relaxations of candidate slabs, 3 runs (at most 112 atoms): from 42 s (1 face) to 3.1 min (7 faces) on 16 vCPUs (AMD EPYC), summing to 4.7 min.", "r²SCAN relaxation in a fixed cell, 4 runs (cell with vacuum): from 75 s (15 atoms, 64 k-points, 5 steps) to 38 min (60 atoms, 16 k-points, 7 steps) on 16 vCPUs, summing to 53 min.", "r²SCAN single point, 4 runs: from 37 s (5 atoms, 2,016 k-points) to 1.7 min (15 atoms, 144 k-points, cell with vacuum) on 4 vCPUs (Intel Xeon), summing to 4.3 min.", "r²SCAN single point, 4 runs: from 27 s (10 atoms, 900 k-points) to 5.3 min (60 atoms, 30 k-points, cell with vacuum) on 16 vCPUs, summing to 9.3 min.", "Together these used 18 vCPU-hours.", "These runs were for 4 cuts of its faces together."]}}